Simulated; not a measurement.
{"formula": "MgCoMn3O8", "space_group": "Cm", "property": "magnetic ground state among collinear orders", "method": {"name": "r²SCAN+U (U = 2.3 eV on Co and 1.7 eV on Mn)", "program": "dft", "known_error": "On oxides and halides with a U in our tests, it told rightly whether a magnet has a net moment or is an antiferromagnet in 158 of 184, missed measured ordered moments by 0.3 μB on average, and gave an order to 10 of 11 that really have none. Its competing phases and elements may have used any of our builds. Put on one zero, their energies agreed within 0.13 meV per atom in nine of ten, but about one magnetic run in fifty ended in another state."}, "notes": ["The moments are spins alone, and a site's is that within a sphere whose radius is about 0.4 of its atom's shortest bond.", "A label such as Mn1 counts that element's sites, in the structure's order.", "In our tests on oxides, the gap in r²SCAN with a U missed measured ones by 0.5 eV on average, and was about as often too wide as too narrow."], "caution": "Some of these results are doubtful; see the notes after them.", "structure": {"cell": {"a": 10.368, "b": 5.759, "c": 5.913, "beta": 127.12}, "sites": [["Mg", "2a", 0, 0, 0], ["Co", "2a", 0.3801, 0, 0.6233], ["Mn", "2a", 0.3798, 0, 0.1301], ["Mn", "4b", 0.1254, 0.2547, 0.6204], ["O", "2a", 0.1402, 0, 0.8617], ["O", "2a", 0.1315, 0, 0.4132], ["O", "2a", 0.6261, 0, 0.8254], ["O", "2a", 0.6108, 0, 0.3874], ["O", "4b", 0.3592, 0.2288, 0.8691], ["O", "4b", 0.4007, 0.2262, 0.3754]], "relaxed_in": "r²SCAN+U (U = 2.3 eV on Co and 1.7 eV on Mn)", "starting_structure": "a calculated one from the Materials Project"}, "values": {"magnetic_order": "ferrimagnetic", "kind_of_order_is_decided_in_this_method": true, "net_moment_μB_per_formula_unit": 6.0, "magnetisation_T": 0.5, "site_moments_μB": {"Co": -2.59, "Mn1": 2.64, "Mn2": 2.64, "O1": -0.04, "O2": -0.04, "O3": -0.07, "O4": -0.09, "O5": -0.04, "O6": -0.07}, "list_of_orders": [{"order": "the ground state's order (spins opposed in none of the Mn1–Mn2 pairs at 2.82 Å, all of the Co–Mn1 pairs at 2.91 Å and none of the Mn1–Mn2 pairs at 2.93 Å)", "energy_meV_per_magnetic_atom": -61}, {"order": "spins opposed in all of the Mn1–Mn2 pairs at 2.82 Å, all of the Co–Mn1 pairs at 2.91 Å and none of the Mn1–Mn2 pairs at 2.93 Å", "energy_meV_per_magnetic_atom": -34}, {"order": "spins opposed in all of the Mn1–Mn2 pairs at 2.82 Å, all of the Co–Mn1 pairs at 2.91 Å and all of the Mn1–Mn2 pairs at 2.93 Å", "energy_meV_per_magnetic_atom": -23}, {"order": "parallel spins", "energy_meV_per_magnetic_atom": 0}]}, "ground_state": {"method": "r²SCAN+U", "program": "dft", "energy_above_hull_meV_per_atom": 70}, "notes_on_the_results": {"notes": ["By their coarse meshes of k-points, the list's energies can be several meV off.", "The crystal's structure is within 0.1 Å of space group R3m.", "Spins are parallel out to 2.83 Å, and opposed in all of the Co–Mn1 pairs at 2.91 Å and in all of the Co–Mn2 pairs at 2.92 Å.", "This is the lowest state found from 24 collinear starts. The list's distances and energies, per Co or Mn atom, are from rougher runs with fewer k-points, on one structure close to the final one. With the two compared states relaxed and with the full k-points, this state lies 19.9 meV per Co or Mn atom below parallel spins. The list leaves out further states.", "The electrons with a U may settle in several states, and this is the lowest that a search found in this cell. A run that starts from free atoms' orbitals, with high parallel spins, ends instead in another insulating state. That lies 76 meV per atom above the lowest state that a search of the orbitals finds, with both on a starting guess that a learned potential had relaxed and DFT hadn't."]}}